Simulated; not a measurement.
{"formula": "Ca2BiRhO6", "space_group": "P2_1/c", "property": "elastic stiffness", "method": {"name": "r²SCAN, from the stresses under strains of about 1% with the atoms relaxed, at 0 K", "program": "dft", "known_error": "In our tests of r²SCAN on semiconductors and insulators without moments, the bulk modulus was typically 6% from the measured one (167 crystals), and the shear modulus 4%, mostly too high (57)."}, "notes": ["The constants are the independent ones, in Voigt's notation, with x along a and y in the plane of a and b.", "The first three moduli are a polycrystal's, as Hill's means of Reuss's and Voigt's bounds, and they give the sound speeds and the Debye temperature. The hydrostatic bulk modulus is a single crystal's, in the limit of zero pressure. The minimum conductivity is Cahill's estimate of what vibrations alone would carry in the same solid fully disordered, at high temperature, and isn't the crystal's.", "An elastically stable crystal can still have unstable vibrations.", "The values leave out spin–orbit coupling."], "caution": "The crystal's structure or ground state is in some doubt; see the notes after the results.", "values": {"bulk_modulus_GPa": 148, "shear_modulus_GPa": 65.1, "young_modulus_GPa": 170, "poisson_ratio": 0.31, "elastically_stable": true, "elastic_constants_GPa": {"C11": 216, "C12": 130, "C13": 87.4, "C22": 261, "C23": 91.9, "C33": 246, "C44": 71.2, "C55": 47.6, "C66": 78.1, "C15": -4.7, "C25": 3.5, "C35": 9.4, "C46": -0.2}, "density_g_per_cm3": 6.49, "hydrostatic_bulk_modulus_GPa": 147, "bulk_modulus_bounds_GPa": [147, 149], "shear_modulus_bounds_GPa": [63.2, 67.0], "universal_anisotropy_index": 0.32, "bulk_over_shear_modulus": 2.28, "young_moduli_along_x_y_z_GPa": [143, 176, 200], "linear_compressibilities_along_x_y_z_per_TPa": [2.6, 1.65, 2.53], "longitudinal_sound_speed_km_per_s": 6.02, "transverse_sound_speed_km_per_s": 3.17, "mean_sound_speed_km_per_s": 3.54, "debye_temperature_K": 455, "minimum_lattice_thermal_conductivity_W_per_m_K": 1.3}, "structure": {"cell": {"a": 5.52, "b": 5.738, "c": 9.52, "beta": 124.07}, "sites": [["Ca", "4e", 0.2739, 0.0645, 0.7529], ["Bi", "2a", 0, 0, 0], ["Rh", "2d", 0.5, 0, 0.5], ["O", "4e", 0.1412, 0.044, 0.2584], ["O", "4e", 0.2636, 0.6954, 0.0622], ["O", "4e", 0.3731, 0.2032, 0.0596]], "relaxed_in": "r²SCAN", "starting_structure": "a calculated one from the Alexandria database"}, "ground_state": {"method": "r²SCAN", "program": "dft", "energy_above_hull_meV_per_atom": 37, "magnetic_order": "none"}, "notes_on_the_results": {"notes": ["The remaining notes are on the crystal's structure and ground state.", "In our tests on compounds of Rh, Ir, Pd, Pt or Au with oxygen or a halogen, so narrow a gap in r²SCAN was typically 45 to 65% narrower than HSE06's, which may itself be too wide."]}, "run_times": {"this_property": ["r²SCAN relaxation in a fixed cell for the elastic constants, 9 runs (20 atoms, 216 k-points): from 16 s (1 step) to 51 s (4 steps) on 16 vCPUs (AMD EPYC), summing to 5.3 min."]}}